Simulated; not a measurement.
{"series": "recombinative desorption, as the crystal changes (reaction: Cl* + H* → HCl(g); face: (001)-2×1; cover of the other sites: H; site: two neighbouring top atoms that aren't dimerised; strain: strained by −1.5% in its plane)", "what_changes": "the crystal", "about": "These values are gathered from the members' own records, and the series may have further members that aren't given here. A pair of members is compared in the methods that have both. The methods disagree on it if two put it in opposite orders, each by more than any stated margin, and it's otherwise too close to tell if one is within that margin. Signs are counted likewise. A percentage is null where the mean size is within the margin. Agreement between methods doesn't show that they're right.", "quantities": [{"quantity": "the reaction energy, in eV", "methods_and_checks": ["Plane-wave PAW DFT on slabs in the DFT code, with no zero-point terms. A learned potential proposed the structures, r²SCAN+rVV10 converged them, and any other method is a single point on those. This sort of step missed our check against measurements. Against 6 measured barriers to the desorption of H₂ from Si, Ge and diamond, and of HCl and HBr from Ge, with zero-point terms added and the lowest of our mechanisms for each, r²SCAN+rVV10 was off by 0.33 eV on average (15% of their mean size), and too high in 4. On the same structures the error was 0.34 eV (15%) in HSE06-D3(BJ), 0.43 eV (19%) in rev-vdW-DF2, 0.49 eV (21%) in RPBE. Of 8 differences over 0.3 eV between those cases, r²SCAN+rVV10 had the right sign in 8, and was off by 0.63 eV (39%) on average. Most of the references rest on desorption peaks with an assumed prefactor, and are uncertain by about 15%. The largest misses, on diamond, are each for one mechanism. RPBE has no dispersion term, so can put a state that dispersion binds, as it does a large adsorbed molecule, far too high. The methods' agreement is therefore also counted without it. A value “on a cluster” is a hybrid's on the slab, corrected to the named method on a cluster that is cut from it, and so isn't independent of that hybrid's."], "members": [{"member": "Ge, with one atom from each of two neighbouring top atoms that aren't dimerised (GeH–Cl and GeH–H)", "r²SCAN+rVV10": 0.54, "HSE06-D3(BJ)": 0.56, "rev-vdW-DF2": 0.48, "RPBE": 0.09, "ωB97M-V on a cluster": 0.58}, {"member": "Si, with one atom from each of two neighbouring top atoms that aren't dimerised (SiH–Cl and SiH–H)", "r²SCAN+rVV10": 0.89, "CCSD(T) on a cluster": 0.89, "HSE06-D3(BJ)": 0.89, "rev-vdW-DF2": 0.85, "RPBE": 0.36, "ωB97M-V": 0.97}], "agreement": {"margin": 0.03, "all methods but RPBE and ωB97M-V on a cluster and CCSD(T) on a cluster": {"on_each_member's_sign": {"agree": 2, "disagree": 0}, "on_each_pair's_order": {"agree": 1, "disagree": 0}}, "all methods": {"on_each_member's_sign": {"agree": 2, "disagree": 0}, "on_each_pair's_order": {"agree": 1, "disagree": 0}}, "HSE06-D3(BJ) against r²SCAN+rVV10": {"on_each_member's_sign": {"agree": 2, "disagree": 0}, "on_each_pair's_order": {"agree": 1, "disagree": 0}, "mean_difference": 0.01, "mean_absolute_difference_as_percent_of_the_mean_size": 1.4, "mean_absolute_difference_in_changes_between_members_as_percent_of_their_mean_size": 5.7}, "rev-vdW-DF2 against r²SCAN+rVV10": {"on_each_member's_sign": {"agree": 2, "disagree": 0}, "on_each_pair's_order": {"agree": 1, "disagree": 0}, "mean_difference": -0.05, "mean_absolute_difference_as_percent_of_the_mean_size": 7.0, "mean_absolute_difference_in_changes_between_members_as_percent_of_their_mean_size": 5.7}, "RPBE against r²SCAN+rVV10": {"on_each_member's_sign": {"agree": 2, "disagree": 0}, "on_each_pair's_order": {"agree": 1, "disagree": 0}, "mean_difference": -0.49, "mean_absolute_difference_as_percent_of_the_mean_size": 68.5, "mean_absolute_difference_in_changes_between_members_as_percent_of_their_mean_size": 22.9}}}]}